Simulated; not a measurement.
{"material": "amorphous SiO₂/largely crystalline HfO₂ with an oxide layer of 50% Al and 50% Ta, at 10.9×10¹⁴ cations/cm²", "family": "thinner and thicker dipole layers between amorphous silica and largely crystalline hafnia", "design": {"dopant": "Ta", "codopant": "Al", "share": 50, "cations": 12}, "added_cations_1e14_per_cm2": {"Al": 5.44, "Ta": 5.44}, "method": "Learned potentials made this structure. NEP89 quenched the two films, and PET-MAD relaxed them, and then, with every mass set to 25 u, melted the middle of the stack at 5000 K, held it at 3200 K for 4.5 ps, cooled it to 1400 K in 9 ps and then to 100 K, and relaxed it. r²SCAN at 500 eV (PAW, Γ point, dipole correction) then relaxed it for up to 12 steps, towards 0.12 eV/Å. Atoms tagged 0 stayed where the potentials put them, and those tagged 2 moved as one body. The undoped stacks' and crystalline oxides' values were calculated beforehand in the DFT code, with the same PAW files. A threshold shift is the vacuum step of a blank, which is the same stack with a layer of HfO₂, less this stack's. The blank's layer has as many cations as this one. What HSE06 adds to the blank is taken from a blank with eight. No cell was tested for whether bonds still join the silica to the hafnia.", "check_against_measurements": "At this dose the method failed its check. With La, Al and Y, mean shifts from the blank were 0.37 V off, where predicting no shift gives 0.29, though the three came out in the measured order. From the stack with no layer, which wasn't the check's zero, they were 0.20 V off. The measured values were interpolated or scaled from other doses, and the other elements and quantities are unchecked at this one. Measured with Al alone, in other stacks: +40 mV for each 10¹⁴/cm² (Suarez-Segovia et al., IEEE Electron Device Letters), and +0.12 V for 0.56 nm of its oxide (Zheng et al., IEEE Transactions on Electron Devices, 2022). Measured with Ta alone, in other stacks: about +0.1 V from a cap of unknown dose (Sato et al., VLSI Symposium 2008).", "limits": "There is no silicon channel, gate metal or fixed charge, and the layer was put at the interface by hand. The potentials have no explicit long-range electrostatics. PET-MAD's energies favour large dipoles more than r²SCAN's do, so it probably exaggerates differences between layers. The slab's free faces can set its gap. The melt's height is fixed by an assumed volume for each oxide, which the added thickness mostly repeats.", "note": "This is one small glass. Its step scatters from glass to glass by 0.6 to 1.2 V, depending on the layer, so only the mean of many is a prediction. A state's shares are as the DFT code divides it among the atoms, and another division would give other shares.", "zero_of_the_shifts": "The blank only adds HfO₂ to HfO₂, which should shift nothing, yet its vacuum step lies 0.41 ± 0.05 V from that of the stack with no layer, for an unknown cause. So the zero of these shifts is unsure by about that much, and those from the blank were mostly more negative than the measured ones.", "threshold_shift_of_all_cells_V": {"mean": 0.024, "standard_error": 0.073, "cells": 128, "mean_from_the_stack_with_no_layer": 0.434}, "r2SCAN": {"vacuum_step_hafnia_less_silica_eV": -1.4, "slab_gap_eV": 4.241, "highest_filled_state_shares": {"O": 0.95, "Si": 0.0, "Hf": 0.04, "Ta": 0.01, "Al": 0.0}, "lowest_empty_state_shares": {"O": 0.39, "Si": 0.01, "Hf": 0.05, "Ta": 0.53, "Al": 0.02}, "threshold_shift_V": -0.355, "largest_force_left_eV_per_angstrom": 0.082, "dopants": {"Al": {"effective_coordination_number": 3.96, "oxygen_bond_angstrom": 1.757, "share_of_its_oxygens_on_Si": 0.3, "share_of_its_oxygens_on_Hf": 0.22}, "Ta": {"effective_coordination_number": 4.78, "oxygen_bond_angstrom": 1.928, "share_of_its_oxygens_on_Si": 0.27, "share_of_its_oxygens_on_Hf": 0.23}}, "Si_O_Si_bridges": 41, "oxygens_on_one_Si": 14, "O_O_bonds": 0}, "structure_from_the_learned_potentials": {"cell_angstrom": [10.5, 10.5, 30.0], "elements": "O Si O Si O O O O O O Si O Si O O O O Si O Si O O O Si O O Si O O O O Si Si Si O O Si O Si O O O O O O O Si Si Si O Si O Si Si O Si O O O O Si O Si Si O O O O O O Si O O Hf O O Hf Hf Hf Hf O Hf O O Hf O Hf Hf Hf Hf O Hf O O O Hf O O Hf Hf O O O O O O O O O O O Hf Hf O O O O O Hf O Hf Hf O Hf Hf O O O Hf O O O O O O O Hf O O O O O O O Ta O Al O O Al Al O O O O Ta O O Al O Al O O O Ta Ta O Ta O Ta O O O O O Al O O O O", "tags": "011100111010010010100100011001100000111000110001110100000111101111111011211212222112122221111221122112222122121211212221211211122221121111121211111111111111111111111111111111111111", "positions_angstrom": [[3.092, 1.121, 7.514], [8.954, 8.046, 11.662], [5.422, 6.037, 9.538], [6.312, 9.139, 10.927], [2.183, 6.984, 5.722], [3.866, 6.94, 7.763], [1.373, 2.102, 9.525], [9.782, 7.802, 10.277], [5.03, 3.713, 10.416], [9.058, 6.115, 8.432], [3.614, 10.302, 10.634], [5.565, 9.463, 7.355], [1.804, 0.98, 8.479], [0.364, 5.504, 10.251], [3.583, 2.873, 5.7], [0.832, 9.074, 6.361], [6.895, 1.903, 9.836], [8.568, 6.41, 6.921], [2.4, 10.278, 9.533], [7.041, 9.083, 7.917], [3.903, 4.361, 7.996], [0.622, 9.417, 14.035], [1.005, 6.893, 8.034], [4.42, 4.039, 6.482], [9.868, 6.897, 6.032], [7.262, 7.927, 11.602], [5.6, 2.24, 10.773], [9.535, 0.22, 5.353], [8.294, 2.97, 7.982], [0.513, 0.971, 11.889], [4.714, 9.068, 10.565], [8.001, 0.454, 5.886], [0.483, 0.132, 6.088], [3.167, 1.306, 5.908], [6.786, 10.088, 5.148], [8.024, 4.979, 6.298], [1.688, 5.042, 11.077], [6.434, 7.178, 14.707], [8.3, 6.239, 17.611], [7.524, 7.674, 7.163], [7.779, 2.079, 5.707], [0.487, 0.898, 7.534], [7.086, 9.147, 9.503], [1.942, 2.856, 16.925], [7.997, 10.326, 7.415], [5.934, 3.531, 6.689], [3.774, 6.914, 6.118], [8.102, 2.964, 9.595], [0.486, 2.26, 10.872], [3.084, 10.302, 12.197], [7.532, 3.424, 6.631], [1.98, 5.687, 12.492], [3.947, 5.738, 8.87], [5.308, 9.598, 5.758], [4.627, 8.132, 5.407], [0.841, 7.464, 6.51], [4.285, 0.281, 5.341], [4.424, 1.192, 10.449], [6.565, 10.325, 11.955], [9.338, 9.51, 12.225], [10.378, 10.474, 13.037], [4.343, 5.45, 5.654], [10.354, 6.628, 9.242], [6.065, 4.948, 10.546], [9.448, 2.566, 10.411], [4.57, 8.603, 13.604], [1.286, 3.508, 11.521], [2.866, 5.518, 10.044], [0.013, 3.585, 18.797], [1.712, 0.873, 5.276], [3.816, 10.011, 13.617], [3.58, 7.498, 16.09], [3.766, 3.17, 22.846], [6.456, 8.535, 19.596], [7.844, 3.124, 19.25], [8.967, 8.416, 24.8], [1.358, 8.527, 19.373], [10.264, 3.165, 24.428], [2.352, 8.417, 23.328], [5.016, 3.165, 24.43], [6.487, 10.165, 23.038], [9.239, 3.207, 20.657], [7.042, 1.232, 17.289], [9.016, 6.664, 22.843], [9.327, 10.238, 20.705], [8.966, 1.418, 24.8], [10.264, 6.664, 24.428], [10.265, 10.164, 24.429], [7.601, 1.415, 23.325], [6.582, 1.442, 19.438], [2.874, 6.861, 19.017], [3.96, 3.079, 20.748], [10.408, 4.875, 21.005], [9.016, 10.164, 22.843], [3.718, 8.418, 24.804], [6.539, 4.778, 19.523], [4.088, 1.506, 16.841], [3.717, 4.922, 24.804], [2.351, 4.918, 23.329], [4.08, 6.697, 20.737], [5.079, 4.882, 20.932], [0.908, 4.915, 24.851], [3.717, 1.418, 24.803], [8.967, 4.917, 24.801], [1.239, 6.667, 23.04], [10.306, 9.799, 18.814], [9.017, 3.166, 22.842], [6.16, 8.414, 24.848], [9.747, 1.072, 14.095], [6.489, 3.165, 23.04], [7.573, 4.778, 14.342], [5.015, 10.164, 24.43], [1.363, 5.003, 19.511], [7.872, 8.306, 21.064], [6.16, 1.415, 24.851], [10.434, 8.55, 20.996], [1.238, 3.166, 23.041], [1.238, 10.167, 23.04], [7.602, 4.915, 23.325], [7.918, 1.365, 21.136], [2.351, 1.417, 23.329], [9.393, 6.683, 20.814], [0.309, 6.766, 19.346], [7.601, 8.416, 23.325], [3.85, 10.287, 20.701], [2.613, 5.084, 21.139], [5.65, 3.15, 15.815], [3.766, 10.166, 22.845], [5.015, 6.664, 24.429], [6.487, 6.665, 23.038], [3.767, 6.668, 22.844], [8.984, 9.993, 16.255], [10.414, 1.466, 20.321], [0.909, 8.416, 24.852], [7.9, 10.114, 19.166], [2.693, 1.414, 21.286], [1.249, 1.646, 18.673], [8.327, 5.967, 19.217], [3.16, 4.305, 14.83], [0.909, 1.415, 24.852], [7.002, 5.281, 17.244], [6.16, 4.914, 24.85], [5.098, 8.49, 21.049], [2.602, 8.459, 21.069], [0.128, 3.949, 16.674], [7.791, 4.828, 21.233], [1.768, 5.189, 14.123], [1.276, 8.464, 17.162], [5.354, 3.096, 19.127], [7.146, 4.092, 15.906], [8.906, 9.385, 17.837], [7.206, 1.172, 14.708], [5.6, 9.511, 16.156], [4.116, 4.948, 17.404], [9.532, 5.642, 16.801], [3.744, 3.468, 16.362], [6.128, 2.45, 12.276], [10.374, 1.707, 17.019], [6.379, 1.029, 13.158], [2.911, 9.93, 14.961], [3.002, 6.327, 17.301], [0.524, 4.171, 14.903], [2.46, 3.136, 19.392], [4.855, 0.728, 14.053], [8.926, 1.273, 15.768], [7.269, 6.262, 13.352], [5.673, 6.716, 19.289], [5.646, 0.861, 16.072], [7.554, 4.418, 10.143], [1.705, 8.484, 15.38], [6.122, 5.554, 12.052], [5.175, 1.405, 20.952], [1.428, 6.768, 14.828], [8.025, 7.863, 17.702], [8.675, 3.219, 16.171], [5.03, 8.114, 15.227], [5.336, 10.171, 19.161], [2.365, 10.43, 19.163], [1.51, 5.304, 17.392], [9.033, 6.854, 12.799]]}, "structure_after_r2SCAN": {"cell_angstrom": [10.5, 10.5, 30.0], "elements": "O Si O Si O O O O O O Si O Si O O O O Si O Si O O O Si O O Si O O O O Si Si Si O O Si O Si O O O O O O O Si Si Si O Si O Si Si O Si O O O O Si O Si Si O O O O O O Si O O Hf O O Hf Hf Hf Hf O Hf O O Hf O Hf Hf Hf Hf O Hf O O O Hf O O Hf Hf O O O O O O O O O O O Hf Hf O O O O O Hf O Hf Hf O Hf Hf O O O Hf O O O O O O O Hf O O O O O O O Ta O Al O O Al Al O O O O Ta O O Al O Al O O O Ta Ta O Ta O Ta O O O O O Al O O O O", "tags": "011100111010010010100100011001100000111000110001110100000111101111111011211212222112122221111221122112222122121211212221211211122221121111121211111111111111111111111111111111111111", "positions_angstrom": [[3.092, 1.121, 7.514], [8.961, 8.07, 11.607], [5.432, 6.041, 9.509], [6.293, 9.124, 10.891], [2.183, 6.984, 5.722], [3.866, 6.94, 7.763], [1.409, 2.146, 9.488], [9.806, 7.812, 10.239], [5.031, 3.711, 10.34], [9.058, 6.115, 8.432], [3.62, 10.298, 10.57], [5.565, 9.463, 7.355], [1.804, 0.98, 8.479], [0.346, 5.467, 10.201], [3.583, 2.873, 5.7], [0.832, 9.074, 6.361], [6.92, 1.898, 9.819], [8.568, 6.41, 6.921], [2.372, 10.267, 9.512], [7.041, 9.083, 7.917], [3.903, 4.361, 7.996], [0.635, 9.407, 13.865], [1.005, 6.893, 8.034], [4.42, 4.039, 6.482], [9.868, 6.897, 6.032], [7.261, 7.924, 11.571], [5.59, 2.237, 10.697], [9.535, 0.22, 5.353], [8.294, 2.97, 7.982], [0.543, 0.962, 11.778], [4.702, 9.049, 10.509], [8.001, 0.454, 5.886], [0.483, 0.132, 6.088], [3.167, 1.306, 5.908], [6.786, 10.088, 5.148], [8.024, 4.979, 6.298], [1.675, 5.055, 11.032], [6.465, 7.182, 14.62], [8.324, 6.293, 17.408], [7.524, 7.674, 7.163], [7.779, 2.079, 5.707], [0.487, 0.898, 7.534], [7.103, 9.138, 9.496], [1.953, 2.904, 16.737], [7.997, 10.326, 7.415], [5.934, 3.531, 6.689], [3.774, 6.914, 6.118], [8.116, 2.971, 9.589], [0.511, 2.29, 10.826], [3.106, 10.347, 12.127], [7.532, 3.424, 6.631], [1.94, 5.77, 12.412], [3.947, 5.738, 8.87], [5.308, 9.598, 5.758], [4.627, 8.132, 5.407], [0.841, 7.464, 6.51], [4.285, 0.281, 5.341], [4.437, 1.176, 10.334], [6.529, 10.322, 11.902], [9.293, 9.561, 12.125], [10.379, 10.49, 12.918], [4.343, 5.45, 5.654], [10.358, 6.624, 9.222], [6.062, 4.943, 10.513], [9.473, 2.6, 10.389], [4.562, 8.641, 13.532], [1.31, 3.522, 11.508], [2.866, 5.533, 10.029], [0.042, 3.638, 18.622], [1.712, 0.873, 5.276], [3.82, 10.056, 13.548], [3.616, 7.549, 15.968], [3.81, 3.242, 22.635], [6.481, 8.602, 19.391], [7.88, 3.188, 19.051], [9.011, 8.489, 24.59], [1.385, 8.579, 19.199], [10.308, 3.237, 24.218], [2.396, 8.49, 23.117], [5.06, 3.238, 24.219], [6.531, 10.238, 22.827], [9.279, 3.273, 20.451], [7.108, 1.273, 17.126], [9.06, 6.737, 22.632], [9.359, 10.293, 20.507], [9.01, 1.491, 24.589], [10.307, 6.737, 24.217], [10.309, 10.237, 24.218], [7.644, 1.488, 23.114], [6.624, 1.507, 19.261], [2.893, 6.9, 18.824], [4.0, 3.151, 20.54], [10.443, 4.941, 20.816], [9.06, 10.237, 22.632], [3.762, 8.491, 24.593], [6.57, 4.844, 19.322], [4.114, 1.542, 16.732], [3.761, 4.994, 24.594], [2.395, 4.991, 23.118], [4.12, 6.766, 20.531], [5.12, 4.954, 20.733], [0.952, 4.988, 24.64], [3.761, 1.491, 24.592], [9.011, 4.99, 24.59], [1.282, 6.74, 22.829], [10.328, 9.839, 18.638], [9.061, 3.238, 22.631], [6.204, 8.487, 24.638], [9.766, 1.107, 13.958], [6.533, 3.237, 22.829], [7.623, 4.772, 14.2], [5.059, 10.237, 24.219], [1.389, 5.064, 19.331], [7.909, 8.374, 20.85], [6.203, 1.488, 24.64], [10.479, 8.615, 20.822], [1.282, 3.238, 22.83], [1.282, 10.24, 22.83], [7.646, 4.988, 23.114], [7.959, 1.428, 20.934], [2.394, 1.489, 23.118], [9.424, 6.748, 20.609], [0.335, 6.826, 19.158], [7.644, 8.488, 23.114], [3.889, 10.356, 20.49], [2.656, 5.153, 20.936], [5.682, 3.167, 15.667], [3.81, 10.239, 22.634], [5.058, 6.737, 24.218], [6.531, 6.738, 22.827], [3.811, 6.741, 22.634], [9.043, 10.013, 16.072], [10.447, 1.521, 20.129], [0.953, 8.488, 24.642], [7.93, 10.164, 18.968], [2.728, 1.484, 21.067], [1.289, 1.695, 18.503], [8.363, 6.024, 19.01], [3.19, 4.309, 14.658], [0.953, 1.487, 24.642], [7.023, 5.332, 17.056], [6.203, 4.987, 24.64], [5.141, 8.564, 20.843], [2.652, 8.516, 20.869], [0.14, 3.977, 16.511], [7.832, 4.902, 21.024], [1.789, 5.212, 14.017], [1.274, 8.51, 17.01], [5.392, 3.157, 18.933], [7.173, 4.108, 15.756], [8.939, 9.418, 17.655], [7.227, 1.196, 14.589], [5.649, 9.534, 16.042], [4.127, 4.979, 17.221], [9.561, 5.69, 16.616], [3.771, 3.488, 16.198], [6.077, 2.461, 12.208], [10.402, 1.734, 16.868], [6.375, 1.049, 13.073], [2.884, 10.01, 14.865], [3.01, 6.349, 17.118], [0.531, 4.195, 14.74], [2.499, 3.203, 19.191], [4.864, 0.763, 13.983], [8.941, 1.298, 15.634], [7.296, 6.28, 13.256], [5.697, 6.784, 19.082], [5.665, 0.888, 15.956], [7.558, 4.42, 10.137], [1.723, 8.514, 15.246], [6.092, 5.563, 12.01], [5.215, 1.474, 20.761], [1.484, 6.775, 14.757], [8.047, 7.911, 17.496], [8.703, 3.254, 16.047], [5.075, 8.136, 15.129], [5.363, 10.247, 18.954], [2.397, 10.478, 18.973], [1.522, 5.343, 17.216], [9.072, 6.888, 12.739]]}, "run_times": ["melt and quench of 2 cells with the learned potential PET-MAD, 64 runs (180 atoms): 3,320 to 6,117 s each on 4 vCPUs (AMD EPYC, Intel Xeon).", "r²SCAN relaxation, 128 runs (180 atoms): 128 to 906 s each on 16 vCPUs (AMD EPYC, Intel Xeon).", "HSE06 single point, 4 runs (180 atoms): 454 to 671 s each on 16 vCPUs (AMD EPYC)."]}